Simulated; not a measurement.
{"formula": "Gd2Ni2Al", "space_group": "Immm", "property": "magnetic moments under pressure", "method": {"name": "r²SCAN, from cells of slightly less and more volume with the shape and atoms relaxed, at 0 K", "program": "dft", "known_error": "In our tests of r²SCAN on three strongly magnetic metals, the net moment's fall with pressure was within 12% of the measured one in two of them, but three times too small in YFe₂, and in 29 crystals whose d ln m/d ln V was 1 or more, another meta-GGA found no magnetic order in half, and typically differed by a factor of two in the rest."}, "notes": ["The remaining notes are on the crystal's structure and ground state.", "r²SCAN can choose the wrong magnetic order in a metal."], "caution": "The crystal's structure or ground state is in some doubt; see the notes after the results.", "structure": {"cell": {"a": 4.172, "b": 5.379, "c": 8.435}, "sites": [["Gd", "4i", 0, 0, 0.2986], ["Ni", "4g", 0, 0.2624, 0], ["Al", "2b", 0, 0.5, 0.5]], "relaxed_in": "r²SCAN", "starting_structure": "a calculated one from the Materials Project"}, "values": {"log_moment_slope_with_log_volume": 0.1, "hydrostatic_bulk_modulus_GPa": 90.4}, "ground_state": {"method": "r²SCAN", "program": "dft", "energy_above_hull_meV_per_atom": 0, "magnetic_order": "antiferromagnetic", "kind_of_order_is_decided_in_this_method": false}, "notes_on_the_results": {"notes": ["With 2% less and more volume (steps of 0.02 in ln V), and the shape and atoms relaxed, in the same magnetic order, the pressure changes by +1.88 and −1.73 GPa, which is a bulk modulus of 90.4 GPa. Each 1% of volume changes a by 0.21%, b by 0.35% and c by 0.44%.", "The integral of the spin density's size, which is 3.03 μB per atom, changes by −0.19% when squeezed and by +0.21% when stretched, so d ln m/d ln V is 0.10.", "The remaining notes are on the crystal's structure and ground state.", "The magnetic order is undecided, since the lowest states are too close to rank with confidence."]}, "run_times": {"this_property": ["r²SCAN relaxation in a fixed cell, 9 runs (10 atoms, 486 k-points, spin-polarised): from 26 s to 68 s (both of those: 3 steps) on 16 vCPUs (AMD EPYC), summing to 6.0 min."]}}